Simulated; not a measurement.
{"formula": "CaMnFeF6", "space_group": "P4_2nm", "property": "magnetic ordering temperature, exchange couplings and magnons", "method": {"name": "r²SCAN+U (U = 1.7 eV on Mn and 2.5 eV on Fe) fit to collinear orders' energies, with a classical Monte Carlo", "program": "The DFT code and UppASD 6.0.2", "known_error": "On oxides and fluorides with a U it was mostly too low, and came within a quarter of the measured ordering temperature for 7 of 9 in our first test but only 1 of 11 in a second, where it gave 0.1 to 2 times the measured one, and it was far too high for a ferromagnetic iodide."}, "notes": ["The couplings are from the energies of collinear orders, with the relaxed crystal held. 12 runs were made, in cells of up to 36 atoms. The k-meshes have 32 to 75 points.", "In a ferrimagnet the Curie–Weiss temperature describes only the susceptibility far above the transition, and says little about the transition itself.", "The Curie–Weiss temperature is much rougher than an ordering temperature, and can have the wrong sign where couplings compete.", "A coupling's neighbours are the number of such pairs that an atom of its first site has, on average.", "With a U the couplings and magnons may still be too strong. Classical spins order too low, which can hide that in the temperature.", "The remaining notes are on the crystal's structure and ground state.", "In our tests on five chlorides and bromides, the gap in r²SCAN with a U was up to 1.5 eV too narrow. We have tested no fluoride, whose gap may be several eV too narrow.", "r²SCAN+U can choose the wrong magnetic order, or give one to a crystal that really has none."], "values": {"curie_temperature_K": 33, "mean_field_temperature_K": 52, "curie_weiss_temperature_K": -50, "model_keeps_the_order": true, "magnon_bandwidth_meV": 6.7, "spin_wave_stiffness_meV_Å2": 104, "exchange_stiffness_pJ_per_m": 0.34, "mean_spins_with_what_they_induce_μB": {"Mn": 5.0, "Fe": 4.0}, "chief_couplings": [{"pair": "Mn–Fe", "distance_Å": 3.39, "neighbours": 1, "spins": "opposed", "J_meV": -1.08}, {"pair": "Mn–Fe", "distance_Å": 3.87, "neighbours": 2, "spins": "opposed", "J_meV": -3.81}, {"pair": "Mn–Fe", "distance_Å": 3.87, "neighbours": 2, "spins": "opposed", "J_meV": -2.37}, {"pair": "Mn–Mn", "distance_Å": 6.15, "neighbours": 4, "spins": "parallel", "J_meV": 0.03}]}, "structure": {"cell": {"a": 4.931, "c": 10.138}, "sites": [["Ca", "2a", 0, 0, 0], ["Mn", "2a", 0, 0, 0.3331], ["Fe", "2a", 0, 0, 0.6672], ["F", "4c", 0.1837, 0.1837, 0.5013], ["F", "4c", 0.1999, 0.1999, 0.8256], ["F", "4c", 0.2082, 0.2082, 0.1736]], "relaxed_in": "r²SCAN+U (U = 1.7 eV on Mn and 2.5 eV on Fe)", "starting_structure": "a calculated one from the Alexandria database"}, "ground_state": {"method": "r²SCAN+U", "program": "dft", "energy_above_hull_meV_per_atom": 36, "magnetic_order": "ferrimagnetic"}, "notes_on_the_results": {"notes": ["They are fitted to E = −Σ J e·e over pairs of unit vectors, so a positive J favours parallel spins. There are 7 couplings, out to 6.2 Å, which take in those of longer bonds. Of the couplings, 3 are too small to tell from none, and taken as none. The fit has no separate term for 3 bonds within that reach, the shortest at 6.15 Å, so their couplings are either missing or taken in by others. The fit misses the energies by 0.04 meV per spin, where those energies span 13 meV per spin.", "All of one atom's couplings add up to: Mn +13.6, Fe +13.4 meV. In such a sum each counts as positive where it favours this order. In the model, parallel spins lie 13 meV per spin above this order, with the structure held.", "In the model this order is stable against every small turn, so no spiral, canting or other order lies lower.", "The magnons are from linear spin-wave theory without anisotropy. Their stiffness is the geometric mean of three principal values that run from 54 to 140 meV Å².", "With the same couplings, quantum spins that all had one S would have mean-field and Curie–Weiss temperatures (S + 1)/S times as large as these classical ones. But the model's moments differ in size, and if the real spins do too, no such factor holds."]}, "run_times": {"this_property": ["r²SCAN+U single point, 4 runs (18 atoms, 75 k-points, spin-polarised): 26 to 36 s each on 4 vCPUs (AMD EPYC), summing to 2.0 min.", "r²SCAN+U single point, 8 runs (36 atoms, 32 k-points, spin-polarised): 13 to 20 s each on 16 vCPUs (AMD EPYC), summing to 2.0 min.", "UppASD, classical Heisenberg Monte Carlo temperature scan with the model's ground state and spin waves (4 spins and 14 couplings per cell, supercells of some thousands of spins): 19 s on 16 vCPUs (AMD EPYC).", "Together these used 46 vCPU-minutes."]}}